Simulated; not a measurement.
{"formula": "AgI", "space_group": "F-43m", "property": "relaxed structure and ground state", "method": {"name": "r²SCAN+D3", "program": "dft", "in_general": "The crystal is relaxed with density functional theory in a plane-wave PAW code, using r²SCAN+D3, with spin. That is r²SCAN, a meta-GGA functional, with the D3(BJ) correction for dispersion forces. DFT starts from a learned potential's guess (PET-MAD or PET-OMat) where that lies near the starting structure, and from the starting structure too where the guess goes far. A few collinear magnetic orders are tried wherever a moment survives, and the relaxation keeps the starting symmetry unless such an order lowers it. All this is at 0 K, for perfectly ordered crystals, without zero-point energy, spin–orbit coupling or a Hubbard U. D3 adds an attraction between pairs of atoms, whose strength goes by their elements and their numbers of neighbours. It is used with Becke–Johnson damping and without its three-body term. D4 has one, but its pair terms differ too, since they depend on charges and have other fitted numbers. In the binding between layers, chains or molecules, that difference outweighed the triples in about half of 38 crystals that we compared. For some elements the pairs' strength can change abruptly with the number of neighbours, which put steps of up to 75 meV per atom in the energies of their measured crystals as we scaled the cells. Such steps turned up with Cr, Mn, Fe, Co, Ni, Ge, Mo, Tc, Ru, Pd, In, Sn, W, Re, Tl and Pb, though seldom with some of them.", "caveats": ["Spin–orbit coupling, which is left out, may narrow this gap. In our tests on 207 iodides, pooled over methods from PBE and r²SCAN to hybrids and G₀W₀, it took 0.2 eV off the gap in the median, and up to 0.5."]}, "structure": {"cell": {"a": 6.526}, "sites": [["Ag", "4a", 0, 0, 0], ["I", "4c", 0.25, 0.25, 0.25]], "relaxed_in": "r²SCAN+D3", "starting_structure": "a measured one from the Crystallography Open Database", "before_relaxation": {"space_group": "F-43m", "cell": {"a": 6.499}, "sites": [["Ag", "4a", 0, 0, 0], ["I", "4c", 0.25, 0.25, 0.25]]}}, "values": {"volume_Å3_per_atom": 34.75, "density_g_per_cm3": 5.61, "formation_energy_eV_per_atom": -0.253, "band_gap_eV": 1.82, "least_direct_gap_eV": 1.82, "magnetic_order": "none"}, "measured": ["Measured at an unlisted temperature: a = 6.499 Å (Hull and Keen, Physical Review B, 1999; COD 9011693). The relaxed volume is 1.2% larger."], "notes_on_the_results": {"notes": ["Relaxed AgI: space group F-43m, 2 atoms in the primitive cell, 34.75 Å³ per atom, 5.61 g/cm³", "Neighbours: Ag has 4 I at 2.83 Å [AgI₄ tetrahedron]. I has 4 Ag at 2.83 Å.", "Formation energy: −0.253 eV per atom, from fcc Ag (space group Fm-3m) and solid I₂ (space group Cmce).", "Magnetism: no moments survive from a start with parallel spins.", "Band gap (r²SCAN+D3): 1.82 eV, direct, at Γ. Spin–orbit coupling, which is left out, may narrow this gap. In our tests on 207 iodides, pooled over methods from PBE and r²SCAN to hybrids and G₀W₀, it took 0.2 eV off the gap in the median, and up to 0.5."]}, "run_times": {"this_calculation": ["r²SCAN+D3 single point, 2 runs (2 atoms): 2 s (8×8×8 k-mesh) and 3 s (5×5×5 k-mesh, spin-polarised) on 4 vCPUs (AMD EPYC).", "r²SCAN+D3 relaxation (2 atoms, 5×5×5 k-mesh, 6 steps): 4 s on 4 vCPUs (AMD EPYC).", "r²SCAN+D3 single point with band energies, 2 runs (2 atoms, 5×5×5 k-mesh): 1 s (bands at 2 k-points) and 2 s (bands at 47 k-points) on 4 vCPUs (AMD EPYC).", "s-dftd3, D3 dispersion energies at several volumes (2 atoms): 2 s on 4 vCPUs (AMD EPYC).", "Together these used 56 vCPU-seconds."]}}